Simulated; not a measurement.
{"formula": "ZnAlSbTe", "space_group": "R3m", "property": "point defect", "of": {"defect": "Al vacancy"}, "method": {"name": "r²SCAN+rVV10 supercell at one k-point, searched from several starting structures in PBEsol, corrected for its size, and set against HSE06's band edges", "program": "VASP 6.6.1, with our DFT code for the band edges and the permittivity, and pydefect 0.10.1 for the correction", "known_error": "This sort of defect wasn't checked systematically, but donors' levels deeper than 0.1 eV were 0.4 eV from measured ones on average, and anion vacancies' 0.6 eV; formation energies were 0.5 eV off for Schottky and Frenkel pairs, nearly all in halides, and a like calculation of neutral oxygen vacancies was 0.8 eV off."}, "notes": ["Charges from +1 to −3 were calculated, in a supercell of 48 atoms whose images lie 11.5 Å apart. There, at one mean-value k-point, away from Γ, VASP relaxed 27 defect structures with PBEsol, and then, with r²SCAN+rVV10, the best at each charge that the defect held. A relaxation stops, often at its first step in the second functional, once it is predicted to gain under 4 meV more in the first or 8 meV in the second, and that gain is counted. One that runs out of steps may have up to 50 meV left. The size correction (after Kumagai and Oba) uses a static permittivity of 11.0 to 11.2 by axis.", "The remaining notes are on the crystal's structure and ground state.", "The gap in r²SCAN+rVV10 is typically 20 to 30% too narrow, by our tests.", "With spin–orbit coupling a gap in r²SCAN+rVV10 is usually too narrow, so it needn't be nearer the real one than the gap without."], "structure": {"cell": {"a": 4.33, "c": 21.197}, "sites": [["Zn", "3a", 0, 0, 0], ["Al", "3a", 0, 0, 0.4969], ["Sb", "3a", 0, 0, 0.1229], ["Te", "3a", 0, 0, 0.6225]], "relaxed_in": "r²SCAN+rVV10", "starting_structure": "a calculated one from the Alexandria database"}, "values": {"host_band_gap_eV": 2.05, "stable_charges": [1, -1, -2, -3], "further_charges_may_be_stable": true, "transition_levels": [{"charges": "+1/-1", "above_valence_band_eV": 0.52, "below_conduction_band_eV": 1.53}, {"charges": "-1/-2", "above_valence_band_eV": 0.54, "below_conduction_band_eV": 1.51}, {"charges": "-2/-3", "above_valence_band_eV": 1.3, "below_conduction_band_eV": 0.75}], "formation_energy_with_fermi_level_at_valence_band_top_eV": {"+1": 2.28, "0": 3.1, "-1": 3.33, "-2": 3.87, "-3": 5.17}, "formation_energy_with_fermi_level_in_mid_gap_eV": 1.82, "growth_for_these_energies": {"favours_the_defect": "most", "chemical_potentials_from_elements_at_0_K_eV": {"Al": -0.47}, "in_equilibrium_with": ["the phases into which the crystal would decompose, in its place", "elemental Sb", "solid AlSb from the Materials Project"]}, "opposite_growth": {"chemical_potentials_from_elements_at_0_K_eV": {"Al": 0.0}, "in_equilibrium_with": ["the phases into which the crystal would decompose, in its place", "elemental Al"], "adds_to_formation_energy_eV": 0.48}, "unpaired_electrons": {"+1": 0, "-1": null, "-2": 1, "-3": 0}, "capture_of_a_carrier": {"charge_before": -3, "captures": "hole", "zero_phonon_line_eV": 1.3, "relaxation_energy_eV": 0.17, "mean_phonon_energy_meV": 22, "huang_rhys_factor": 7.7, "classical_barrier_to_nonradiative_capture_eV": 1.87, "emission_peak_if_radiative_eV": 1.13, "emission_width_at_300_K_eV": 0.23}}, "ground_state": {"method": "r²SCAN+rVV10", "program": "our DFT code", "energy_above_hull_meV_per_atom": 9, "magnetic_order": "none"}, "notes_on_the_results": {"notes": ["Aligned by the mean electrostatic potential, HSE06's valence-band top lies 0.22 eV below r²SCAN+rVV10's, and its conduction-band bottom 0.21 eV above r²SCAN+rVV10's, whose gap is 1.62 eV with the supercell's settings. These values leave out spin–orbit coupling, which narrows the ground state's gap by 0.22 eV. Unless it is said below, a deep level stays put while those edges move, so its depth changes by that edge's shift.", "The level (+1/−1) takes more than one electron at once (negative U), and there the charge 0 lies 0.30 eV higher. At a charge of −1 the hole has a wide orbital made of the band's own states, so that hole's energy is counted from the valence-band top, and moves with it from r²SCAN to HSE06.", "At a charge of −3, its 3 nearest Sb (at first 2.64 Å away) move about 0.3 Å inwards, and its nearest Te (at first 2.66 Å away) moves about 0.15 Å inwards. At a charge of −2, with one unpaired electron and 46% of the atoms' spin on one Sb, its 3 nearest Sb (at first 2.64 Å away) move by 0.2 to 0.4 Å inwards, and its nearest Te (at first 2.66 Å away) moves about 0.1 Å inwards. At a charge of −1, with two unpaired electrons and 47% of the atoms' spin on two Sb and one Te, its 3 nearest Sb (at first 2.64 Å away) move about 0.3 Å inwards, and its nearest Te (at first 2.66 Å away) moves about 0.1 Å inwards. At a charge of +1, one Sb atom nearby moves 2.3 Å, into the empty site, and then has 2 Sb at 2.86 to 2.89 Å and 1 Te at 2.87 Å.", "These energies put the crystal 9 meV per atom above its competing phases of other formulas, which is within the functional's error, so it is taken as level with them, which narrows the chemical potentials' range or fixes them.", "At a charge of −3 the defect can capture a hole from the valence-band top, which frees 1.30 eV. The atoms then move, by 3.1 amu^½ Å in mass-weighted distance, and give 0.17 eV to phonons, so the emission peaks at 1.13 eV. Of that relaxation, 0.04 eV is the correction for the cell's size, mostly for the ions' polarisation beyond it. The motion and its forces are only those within the cell. By the forces that set off that motion, the phonons' mean energy is 22 meV, and so the Huang–Rhys factor is 7.7. That makes the band 0.15 eV wide at half its height in the cold, and 0.23 eV at 300 K. The two states' parabolas cross 1.9 eV up, which is the classical barrier to capture without light. Any error in HSE06's gap passes into these energies. Stiff modes rule the phonons' mean energy, so the Huang–Rhys factor is a lower bound. In our tests in GaN, this method's emission peaks were 0.15 to 0.9 eV too low.", "At a charge of −1 or above, the vacancy's holes can bond the anions around it in many ways. So further starting structures brought those anions together, or moved one towards the empty site. The most promising new structures, if any, were also relaxed in r²SCAN+rVV10, and count where it finds them clearly lower. A still lower one isn't ruled out. The spin isn't settled, since with no unpaired electrons the charge of −1 lies only about 0.15 eV higher than with two.", "With the Fermi level less than 0.33 eV below the conduction-band bottom its energy is below zero, so it would form until it had pushed the Fermi level back.", "The size correction reaches 1.8 eV, so the energy at a charge of −3 is less sure. No charge more positive than +1 was calculated, though one was stable low in the gap for most such vacancies that we took further, so a level may be missing. Each charge's spin was chosen at a k-point that splits degenerate levels, and in PBEsol unless another came close there, so a higher one may be the true one. At a charge of +1 it has in effect become Sb on Al's site beside a vacancy of Sb. No barrier to that change was calculated, so a plain vacancy may persist, with other levels. Only the nearest neighbours are listed, so longer bonds may be left out."]}, "run_times": {"this_property": ["Our DFT code, r²SCAN single point, 2 runs (4 atoms): 4 s (108 k-points) and 7 s (392 k-points) on 4 vCPUs (Intel Xeon 6975P-C).", "Our DFT code, r²SCAN single point with band energies, 3 runs (4 atoms): from 6 s (196 k-points, bands at 4 k-points) to 7 s (108 k-points, bands at 9 k-points) on 4 vCPUs, summing to 20 s.", "Our DFT code, HSE06 single point (4 atoms, 108 k-points): 27 s on 16 vCPUs (AMD EPYC).", "Our DFT code, r²SCAN DFPT Γ-point phonons, permittivity and Born charges with their ground state (4 atoms, 196 k-points, further k-points of its own for the field's response): 30 s on 16 vCPUs (AMD EPYC).", "pydefect, finite-size charge corrections, 33 runs: 2 to 3 s each on 4 vCPUs, summing to 73 s.", "Its runs, timed or not, include those on the perfect crystal, and any on an element, but not those behind its hull of competing phases."]}}